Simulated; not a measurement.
{"formula": "C2H2Cu3I2N3", "space_group": "P2/c", "property": "refractive index and optical absorption", "method": {"name": "r²SCAN+rVV10 by independent particles, moved to HSE06's gap, without excitons, local fields, phonons or spin–orbit coupling", "program": "dft", "known_error": "In our tests on 54 crystals with direct gaps over 1.2 eV, it missed the refractive index measured below the gap by 3% on average, while Abbe numbers were about a quarter too high, and absorption near the edge was often only half the measured."}, "notes": ["Local fields, which are strong in a molecule or a molecular ion, would lower the index most along its bonds, and can halve the birefringence. If p, d or f levels of I form a band edge, spin–orbit coupling mixes them, which can brighten a weak or forbidden transition, though not one that parity forbids, and can shrink the spread between polarisations.", "The onsets share the error of HSE06's gap. In our tests on 80 compounds of Cu or Ag, HSE06 missed the measured gap by 0.35 eV on average, and was usually too narrow.", "The remaining notes are on the crystal's structure and ground state.", "r²SCAN binds monovalent Cu in halides too weakly against divalent Cu and the metal, by 0.3 to 0.5 eV for each Cu atom in our tests against measurement. So it makes the real CuCl, CuBr and CuI unstable, and halides with less Cu too stable.", "r²SCAN+rVV10 puts Cu's and Ag's filled d levels too high, so such a compound's gap is typically 0.6 to 1.1 eV too narrow, and can close."], "caution": "Some of these results are doubtful; see the notes after them.", "values": {"refractive_index_at_long_wavelengths": 2.09, "electronic_permittivity": 4.36, "refractive_index_at_589_nm": 2.17, "refractive_index_at_589_nm_by_polarisation": {"along b": 2.1, "at 33° from a": 2.15, "at 49° from c": 2.24}, "birefringence_at_long_wavelengths": 0.125, "birefringence_at_589_nm": 0.137, "abbe_number": 19, "onset_of_direct_absorption_at_1_per_μm_eV": 3.69, "onset_above_band_gap_eV": 0.06, "onset_of_direct_absorption_at_10_per_μm_eV": 4.43, "direct_absorption_at_589_nm_per_μm": 0, "efficiency_of_an_ideal_solar_cell_0.5_μm_thick_by_direct_absorption_percent": 0.6}, "structure": {"cell": {"a": 9.531, "b": 4.024, "c": 21.375, "beta": 106.56}, "sites": [["Cu", "2a", 0, 0, 0], ["Cu", "2e", 0, 0.4791, 0.25], ["Cu", "4g", 0.3646, 0.3489, 0.3289], ["Cu", "4g", 0.4605, 0.1555, 0.663], ["C", "4g", 0.0156, 0.3242, 0.1204], ["C", "4g", 0.2038, 0.1854, 0.4274], ["N", "4g", 0.0632, 0.405, 0.3399], ["N", "4g", 0.0676, 0.184, 0.4351], ["N", "4g", 0.2051, 0.3166, 0.371], ["H", "4g", 0.1319, 0.3646, 0.1312], ["H", "4g", 0.3003, 0.0914, 0.4627], ["I", "4g", 0.2883, 0.1591, 0.7438], ["I", "4g", 0.386, 0.3416, 0.0819]], "relaxed_in": "r²SCAN+rVV10", "starting_structure": "a measured one from the Crystallography Open Database"}, "ground_state": {"method": "r²SCAN+rVV10", "program": "dft", "energy_above_hull_meV_per_atom": 155, "magnetic_order": "none"}, "notes_on_the_results": {"notes": ["Every transition is moved up by 1.00 eV, which makes the least direct gap 3.65 eV, as in HSE06. The band gap in HSE06 is 3.63 eV, and without phonons nothing is absorbed between the two.", "The transition across r²SCAN+rVV10's least direct gap, at Γ, is weak: its Kane energy 2|p|²/m is 0.81 eV, as a mean over polarisations. That is summed over the 2 transitions within about 0.03 eV of the lowest. The first transition at that point whose mean Kane energy is 1 eV or more lies 1.45 eV higher.", "Some polarisation reaches 1 per μm at 3.65 eV, and at 4.04 eV all of them do, a spread of 0.39 eV. The first polarisation lies along b and the last at 4° from c, 90° apart.", "Up to 11 eV, the mean ε₂, smoothed by 0.1 eV, has peaks of 5.1 at 5.4 eV and 6.6 at 8.2 eV.", "Spin–orbit coupling, which is left out, narrows the least direct gap by 0.08 eV, and may move the onsets by as much."]}, "run_times": {"this_property": ["HSE06 single point with band energies (48 atoms, 18 k-points, bands at 7 k-points): 98 s on 32 vCPUs (Intel Xeon).", "r²SCAN+rVV10 single point with independent-particle optics (48 atoms, 24 k-points, 12-point k-mesh for the optics, 391 bands, k·p interpolation between the k-points): 51 s on 16 vCPUs (AMD EPYC).", "r²SCAN+rVV10 single point with independent-particle optics (48 atoms, 24 k-points, 1 k-point for the optics, 79 empty bands): 69 s on 16 vCPUs (Intel Xeon).", "Together these used 84 vCPU-minutes."]}}